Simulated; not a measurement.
{"formula": "PdS", "space_group": "P4_2/m", "property": "a calculation that gave no result", "of": {"calculation": "band gap's change with temperature"}, "method": {"name": "the non-adiabatic theory of Allen, Heine and Cardona, with r²SCAN's electrons and harmonic phonons from displaced atoms in a supercell", "program": "dft"}, "caution": "The crystal's structure or ground state is in some doubt; see the notes after the results.", "structure": {"cell": {"a": 6.474, "c": 6.636}, "sites": [["Pd", "2c", 0, 0.5, 0], ["Pd", "2e", 0, 0, 0.25], ["Pd", "4j", 0.4681, 0.2573, 0], ["S", "8k", 0.193, 0.3079, 0.2287]], "relaxed_in": "r²SCAN", "starting_structure": "a measured one from the Crystallography Open Database"}, "ground_state": {"method": "r²SCAN", "program": "dft", "energy_above_hull_meV_per_atom": 0, "magnetic_order": "none"}, "notes_on_the_results": {"notes": ["The long polar waves need the crystal's Born charges, which couldn't be had. In r²SCAN the least direct gap is under our limit of 0.3 eV, below which the response to a field may not be converged.", "The remaining notes are on the crystal's structure and ground state.", "In r²SCAN, a gap as narrow as this crystal's is often half the real one, or less."]}, "run_times": {"this_calculation": ["r²SCAN DFPT permittivity and Born charges with their ground state (16 atoms, 128 k-points, further k-points of its own for the field's response): 5.8 min on 4 vCPUs (Intel Xeon Platinum 8488C).", "The learned potential PET-OMAD, relaxation, and quasi-harmonic phonons in supercells (16-atom unit cell): 2.7 min on 4 vCPUs (AMD EPYC).", "r²SCAN single point, 7 runs (16 atoms, 128 k-points): 17 to 18 s each on 4 vCPUs (AMD EPYC), summing to 2.0 min.", "r²SCAN single point with band energies, 7 runs (16 atoms, 96 k-points): from 10 s (bands at 87 k-points) to 12 s (bands at 64 k-points) on 16 vCPUs (AMD EPYC), summing to 79 s.", "The learned potential PET-MAD, relaxation, and quasi-harmonic phonons in supercells (16-atom unit cell): 3.2 min on 4 vCPUs (AMD EPYC).", "Together these used 76 vCPU-minutes."]}}